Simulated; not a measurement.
{"formula": "CsNpV2O8", "space_group": "C2/m", "property": "magnetic ground state among collinear orders", "method": {"name": "r²SCAN+U (U = 1 eV on Np and 1 eV on V)", "program": "dft", "known_error": "Our tests don't give its error for the magnetic order of a compound of Np or Pu, and it can choose the wrong order, or give one to a crystal that really has none."}, "notes": ["The moments are spins alone, and a site's is that within a sphere whose radius is about 0.4 of its atom's shortest bond.", "A label such as O1 counts that element's sites, in the structure's order.", "The values with spin–orbit coupling rest on a further run, with no atom moved and the spins started along c. All the others leave it out. A small change in an actinide's spin doesn't show that the coupling matters little.", "The moments on neptunium are the spins alone, without the orbital moment, which opposes the spin and is usually as large or larger. The real moments on neptunium, and their order, may be quite different, or they may vanish."], "caution": "Some of these results are doubtful; see the notes after them.", "values": {"magnetic_order": "ferromagnetic", "kind_of_order_is_decided_in_this_method": false, "net_moment_μB_per_formula_unit": 2.0, "magnetisation_T": 0.096, "site_moments_μB": {"Np": 1.76, "O1": -0.06}, "with_spin_orbit": {"sizes_of_spin_moments_μB": {"Np": 1.63}, "net_spin_moment_μB_per_formula_unit": 1.88}, "without_it_on_the_same_k_points": {"sizes_of_spin_moments_μB": {"Np": 1.76}, "net_spin_moment_μB_per_formula_unit": 2.0}, "list_of_orders": [{"order": "parallel spins", "energy_meV_per_magnetic_atom": 0}, {"order": "spins opposed in none of the Np–Np pairs at 5.69 Å and all at 8.53 Å", "energy_meV_per_magnetic_atom": 0.0}, {"order": "spins opposed in half of the Np–Np pairs at 5.69 Å and none at 8.53 Å", "energy_meV_per_magnetic_atom": 1.4}, {"order": "spins opposed in half of the Np–Np pairs at 5.69 Å and half at 8.53 Å", "energy_meV_per_magnetic_atom": 1.4}, {"order": "spins opposed in all of the Np–Np pairs at 5.69 Å and none at 8.53 Å", "energy_meV_per_magnetic_atom": 1.6}]}, "structure": {"cell": {"a": 9.755, "b": 5.852, "c": 8.526, "beta": 92.45}, "sites": [["Cs", "2a", 0, 0, 0], ["Np", "2c", 0, 0, 0.5], ["V", "4i", 0.3518, 0, 0.7158], ["O", "4i", 0.1913, 0, 0.607], ["O", "4i", 0.3266, 0, 0.9016], ["O", "8j", 0.058, 0.2564, 0.3308]], "relaxed_in": "r²SCAN+U (U = 1 eV on Np and 1 eV on V)", "starting_structure": "a calculated one from the Alexandria database"}, "ground_state": {"method": "r²SCAN+U", "program": "dft", "energy_above_hull_meV_per_atom": 15}, "notes_on_the_results": {"notes": ["By their coarse meshes of k-points, the list's energies can be several meV off.", "The magnetic order is undecided, since the lowest states are too close to rank with confidence. One of them has opposed spins and no net moment, and the values are for another.", "This is the lowest state found from eight collinear starts. The list's distances and energies, per Np, are from rougher runs with fewer k-points, on the structure relaxed from parallel spins. With the full k-points, and relaxed only where that promised a gain, the best other state lies within 0.1 meV per Np of it. In the rougher runs, an opposed order at +1.6 meV per Np has a gap in r²SCAN+U that is 0.34 eV wider than parallel spins'. The list leaves out further states, from +1.4 up.", "The electrons with a U may settle in several states, and this is the lowest that a search found in this cell."]}}